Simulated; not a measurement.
{"formula": "NaSrRhH6", "space_group": "F-43m", "property": "Bader charges", "method": {"name": "r²SCAN, with Bader's analysis of the density", "program": "our DFT code", "known_error": "In our tests on over 100 crystals, our DFT code's and VASP's mean charges of an element differed by 0.01 e in the median, and by about 0.3 e at most, in perchlorates, where our DFT code's match a calculation with all the electrons."}, "notes": ["A Bader charge is not an oxidation state: in a salt it's usually smaller, and in an alloy it also counts how the atoms share the space.", "Our own script averages the atoms' charges, and gives any maximum of the density on a bond between two like atoms of a non-metal or metalloid to those atoms.", "The remaining notes are on the crystal's structure and ground state.", "The gap in r²SCAN is typically 20 to 30% too narrow, by our tests."], "structure": {"cell": {"a": 7.435}, "sites": [["Na", "4a", 0, 0, 0], ["Sr", "4b", 0.5, 0.5, 0.5], ["Rh", "4c", 0.25, 0.25, 0.25], ["H", "24g", 0.0272, 0.25, 0.25]], "relaxed_in": "r²SCAN", "starting_structure": "a calculated one, made by putting other elements into a structure from the Materials Project or the Crystallography Open Database and relaxing it with the learned potential PET-OMat"}, "values": {"mean_charges_e": {"Na": 0.86, "Sr": 1.54, "Rh": 0.04, "H": -0.41}, "mean_basin_volumes_Å3": {"Na": 9.4, "Sr": 18.3, "Rh": 17.6, "H": 9.6}}, "ground_state": {"method": "r²SCAN", "program": "our DFT code", "energy_above_hull_meV_per_atom": 0, "magnetic_order": "none"}, "run_times": {"this_property": ["Our DFT code, r²SCAN single point with Bader charges (9 atoms, 7×7×7 k-mesh): 9 s on 4 vCPUs (Intel Xeon)."]}}